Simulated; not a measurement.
{"formula": "La4IrCu3", "space_group": "Pmm2", "property": "magnetic ground state among collinear orders", "method": {"name": "r²SCAN", "program": "dft", "known_error": "On metals with no moment on V to Ni or in an f shell in our tests, it told rightly whether a magnet has a net moment or is an antiferromagnet in 4 of 7, gave moments to 7 of 18 that have no magnetic order, and made weak magnets' moments several times too large. Its competing phases and elements may have used any of our builds. Put on one zero, their energies agreed within 0.13 meV per atom in nine of ten, but about one magnetic run in fifty ended in another state."}, "notes": ["The moments are spins alone, and a site's is that within a sphere whose radius is about 0.4 of its atom's shortest bond.", "A label such as La2 counts that element's sites, in the structure's order.", "The values with spin–orbit coupling rest on a further run, with no atom moved and the spins started along c. All the others leave it out."], "caution": "Some of these results are doubtful; see the notes after them.", "values": {"magnetic_order": "ferromagnetic", "kind_of_order_is_decided_in_this_method": false, "net_moment_μB_per_formula_unit": 0.4, "magnetisation_T": 0.023, "site_moments_μB": {"La2": 0.06, "La3": 0.06}, "spin_polarisation_at_fermi_level_percent": -6, "with_spin_orbit": {"net_spin_moment_μB_per_formula_unit": 0.37}, "without_it_on_the_same_k_points": {"net_spin_moment_μB_per_formula_unit": 0.35}, "list_of_orders": [{"order": "parallel spins", "energy_meV_per_magnetic_atom": 0}, {"order": "no moments", "energy_meV_per_magnetic_atom": 7.6}]}, "structure": {"cell": {"a": 4.043, "b": 4.555, "c": 10.79}, "sites": [["La", "1a", 0, 0, 0], ["La", "1b", 0, 0.5, 0.2885], ["La", "1c", 0.5, 0, 0.5227], ["La", "1d", 0.5, 0.5, 0.7882], ["Ir", "1a", 0, 0, 0.7311], ["Cu", "1b", 0, 0.5, 0.5825], ["Cu", "1c", 0.5, 0, 0.2084], ["Cu", "1d", 0.5, 0.5, 0.084]], "relaxed_in": "r²SCAN", "starting_structure": "a calculated one from the Alexandria database"}, "ground_state": {"method": "r²SCAN", "program": "dft", "energy_above_hull_meV_per_atom": 42}, "notes_on_the_results": {"notes": ["By their coarse meshes of k-points, the list's energies can be several meV off.", "The polarisation is averaged over about 0.1 eV, and is negative since it favours the minority spin.", "The magnetic order is undecided, since the lowest states are too close to rank with confidence. One of them has no moments, and the values are for another. DFT often gives a metal weak moments that the real one lacks, so this one's may not be real.", "No state is clearly lower than this one, of those found from seven collinear starts. The list's distances and energies, per magnetic atom, are from rougher runs with fewer k-points, on the structure relaxed from parallel spins. With the two compared states relaxed and with the full k-points, the best other state lies 2.4 meV per magnetic atom higher. One rougher run, whose opposed spins are slight within the atomic spheres, ended 1.5 meV per magnetic atom above parallel spins, and isn't counted among the other states. The atoms that count as magnetic here are half of the La."]}}